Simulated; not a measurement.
{"formula": "Th2Ta6O19", "space_group": "P6_3/mcm", "property": "spin–orbit splittings at the band edges", "method": {"name": "r²SCAN with spin–orbit coupling", "program": "dft", "known_error": "In our tests on 11 semiconductors with no atom heavier than tellurium, r²SCAN's split-off energies were typically 5% under the measured ones (in Carrier and Wei, arXiv:cond-mat/0403409), while its gaps are usually too narrow, and its spin splittings have had only one test against measurement (Sakano et al., arXiv:1205.3005)."}, "notes": ["The bands, and so the gap, were made self-consistent with spin–orbit coupling, with no atom moved.", "The crystal has an inversion, which with time reversal keeps every level twofold, so no band's spins are split.", "Coordinates of k are in the reciprocal axes of the conventional cell.", "The remaining notes are on the crystal's structure and ground state.", "In a wide-gap oxide of Ti, V, Nb, Ta, Mo or W, the gap in r²SCAN is typically 0 to 15% below the measured edge of absorption, by our tests."], "structure": {"cell": {"a": 6.378, "c": 20.058}, "sites": [["Th", "4d", "1/3", "2/3", 0], ["Ta", "12k", 0.3479, 0, 0.1567], ["O", "6g", 0.4068, 0, 0.25], ["O", "8h", "1/3", "2/3", 0.1458], ["O", "12k", 0.2376, 0, 0.6572], ["O", "12k", 0.3787, 0, 0.0577]], "relaxed_in": "r²SCAN", "starting_structure": "a calculated one from the Materials Project"}, "values": {"r²SCAN_gap_without_the_coupling_eV": 3.78, "r²SCAN_gap_with_the_coupling_eV": 3.72, "valence_top_at": "near k = (0, 0, 0.33)", "conduction_bottom_at": "K", "valence_spin_splitting_meV": 0, "valence_spin_splitting_coefficient_α_eV_Å": 0, "conduction_spin_splitting_meV": 0, "conduction_spin_splitting_coefficient_α_eV_Å": 0}, "ground_state": {"method": "r²SCAN", "program": "dft", "energy_above_hull_meV_per_atom": 33, "magnetic_order": "none"}, "notes_on_the_results": {"notes": ["Without the coupling, neither edge is a threefold level that lies clear of the other bands, so no split-off energy is given."]}, "run_times": {"this_property": ["r²SCAN+SOC single point with band energies (54 atoms, 32 k-points, with a search for the band edges over many further k-points): 60 s on 16 vCPUs (AMD EPYC)."]}}